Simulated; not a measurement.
{"formula": "NbFeGe", "space_group": "Amm2", "property": "surface energy and work function", "of": {"face": "(0 1 1)", "terminations": ["half a plane of Fe, with NbFeGe at 1.44 Å beneath it as cut", "half a plane of Fe, with Ge at 0.46 Å beneath it as cut"]}, "method": {"name": "r²SCAN on a slab", "program": "dft", "known_error": "In our r²SCAN tests on four faces of Fe and Ni, work functions were 0.25 to 1.0 eV too low, and Fe's mean surface energy matched measurement; other magnets' are untested."}, "notes": ["The slab was started in the crystal's magnetic order, and no other was tried at the face.", "The surface stress is rough: in our test on one face of a metal, it went from 0.8 to 1.9 N/m with the mesh and the thickness.", "The moments are sizes, for each element's outermost atoms, however deep those lie. Each is within a sphere whose radius is about 0.4 of its atom's shortest bond, so a change in that bond at the face changes the value by that alone.", "The cut leaves half of one plane on each side, and a face that ends in a whole plane can have very different values.", "The cut breaks 21.5 Nb–Fe (2.82 to 2.97 Å), 12.9 Fe–Ge (2.43 to 2.49 Å), 12.9 Nb–Ge (2.67 Å), 8.6 Nb–Nb (3.43 to 3.44 Å) and 4.3 Fe–Fe (2.85 to 2.92 Å) bonds per nm², for the two new faces together.", "The slab's two sides differ, so its energy and stress are their means, and any pair of numbers is in the order of the terminations.", "The slab is bare and stoichiometric. A learned potential (PET-OMat) chose its cut and starting positions, from which r²SCAN relaxed it, with its middle held. A reconstruction may have been missed, and no other thickness was tried.", "The remaining notes are on the crystal's structure and ground state.", "r²SCAN puts the magnetic metals Cr, Fe and Co too low in energy beside many of their compounds, so one that has been made can seem unstable, most of all where that element is among its competing phases.", "r²SCAN can give a metal moments that are too large, or that the real one lacks, and can choose the wrong order."], "structure": {"cell": {"a": 3.553, "b": 11.305, "c": 6.566}, "sites": [["Nb", "2a", 0, 0, 0], ["Nb", "4d", 0, 0.204, 0.3844], ["Fe", "2b", 0.5, 0, 0.3408], ["Fe", "4e", 0.5, 0.129, 0.714], ["Ge", "2a", 0, 0, 0.5929], ["Ge", "4e", 0.5, 0.1654, 0.0888]], "relaxed_in": "r²SCAN", "starting_structure": "a calculated one from the Materials Project", "slab": {"atoms": 72, "thickness_A": 11.4, "surface_cell": {"a": 7.11, "b": 13.07, "gamma": 90.0}}}, "values": {"mean_surface_energy_J_per_m2": 2.2, "work_function_eV": [4.25, 4.29], "mean_tensile_surface_stress_averaged_over_directions_N_per_m": 1.5, "outer_atoms_move_out_from_slab_middle_A": [{"Fe": -0.28}, {"Fe": -0.06}], "moment_within_spheres_of_topmost_atoms_μB": [{"Fe": 2.97}, {"Fe": 2.98}], "their_moment_within_spheres_in_the_crystal_μB": [{"Fe": 2.47}, {"Fe": 2.47}]}, "ground_state": {"method": "r²SCAN", "program": "dft", "energy_above_hull_meV_per_atom": 19, "magnetic_order": "antiferromagnetic"}, "notes_on_the_results": {"notes": ["Another cut of this face gives 2.16 J/m², as the mean of its two sides.", "Another cut of this face gives 2.23 J/m², as the mean of its two sides.", "The remaining notes are on the crystal's structure and ground state.", "The crystal's structure is within 0.1 Å of space group P-62m.", "The crystal's relaxation began in space group Ima2 with 18 atoms in the primitive cell, and ended within 0.03 Å of the higher symmetry of space group Amm2.", "The crystal lies 19 meV per atom above another structure of this formula, one from our own calculations in space group P4/nmm."]}, "run_times": {"this_property": ["The learned potential PET-OMat, first guess at the structure, which DFT may not use (36 atoms): 11 s on 4 vCPUs (Intel Xeon).", "The learned potential PET-OMat, screening and relaxations of candidate slabs, 3 runs (at most 96 atoms): from 2.0 min (1 face) to 3.4 min (5 faces) on 16 vCPUs (AMD EPYC), summing to 8.1 min.", "r²SCAN relaxation in a fixed cell, 3 runs (spin-polarised, cell with vacuum): from 2.4 min (36 atoms, 36 k-points, 5 steps) to 6.7 min (72 atoms, 18 k-points, 7 steps) on 16 vCPUs (AMD EPYC), summing to 16 min.", "r²SCAN relaxation in a fixed cell, 4 runs (72 atoms, 18 k-points, spin-polarised, cell with vacuum): from 10 s (6 steps) to 31 s (12 steps) on one H100 GPU, summing to 80 s.", "r²SCAN single point, 7 runs (spin-polarised): from 10 s (72 atoms, 40 k-points, cell with vacuum) to 20 s (72 atoms, 45 k-points, cell with vacuum) on one H100 GPU, summing to 1.7 min.", "r²SCAN single point, 4 runs (spin-polarised): from 2.8 min (36 atoms, 72 k-points, cell with vacuum) to 4.7 min (72 atoms, 216 k-points) on 16 vCPUs (AMD EPYC), summing to 15 min.", "Together these used 10 vCPU-hours and 3.0 min of an H100.", "These runs were for 7 cuts of its faces together."]}}